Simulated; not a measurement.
{"formula": "Pd2ZrGa", "space_group": "Fm-3m", "property": "relaxed structure and ground state", "method": {"name": "MS2", "program": "VASP 6.6.1", "in_general": "The crystal is relaxed with density functional theory in VASP, a plane-wave PAW code, using MS2, a meta-GGA functional, with spin. DFT starts from a learned potential's guess (PET-MAD or PET-OMat) where that lies near the starting structure, and from the starting structure too where the guess goes far. A few collinear magnetic orders are tried wherever a moment survives, and the relaxation keeps the starting symmetry unless such an order lowers it. All this is at 0 K, for perfectly ordered crystals, without zero-point energy, spin–orbit coupling, a Hubbard U or long-range dispersion forces. VASP gives the energies, forces and stresses, and our own optimiser moves the atoms and the cell, with the stress corrected for the finite cutoff. In our tests, runs on one structure settled in states up to 0.17 eV per atom apart, and volumes were up to 8% too small."}, "values": {"volume_Å3_per_atom": 16.27, "density_g_per_cm3": 9.54, "formation_energy_eV_per_atom": -0.76, "band_gap_eV": 0.0, "magnetic_order": "none"}, "structure": {"cell": {"a": 6.385}, "sites": [["Pd", "8c", 0.25, 0.25, 0.25], ["Zr", "4a", 0, 0, 0], ["Ga", "4b", 0.5, 0.5, 0.5]], "relaxed_in": "MS2", "starting_structure": "a calculated one from the Materials Cloud three-dimensional crystals database, as copied in the data set Massive Atomic Diversity", "before_relaxation": {"space_group": "Fm-3m", "cell": {"a": 6.366}, "sites": [["Pd", "8c", 0.25, 0.25, 0.25], ["Zr", "4a", 0, 0, 0], ["Ga", "4b", 0.5, 0.5, 0.5]]}}, "notes_on_the_results": {"notes": ["Relaxed Pd₂ZrGa: space group Fm-3m, 4 atoms in the primitive cell, 16.27 Å³ per atom, 9.54 g/cm³", "Neighbours: Pd has 4 Zr at 2.76 Å, 4 Ga at 2.76 Å and 6 Pd at 3.19 Å. Zr has 8 Pd at 2.76 Å and 6 Ga at 3.19 Å. Ga has 8 Pd at 2.76 Å and 6 Zr at 3.19 Å.", "Formation energy: −0.760 eV per atom, from fcc Pd (space group Fm-3m, ferromagnetic in MS2, unlike the real metal), hcp Zr (space group P6_3/mmc) and α-Ga (space group Cmce).", "Magnetism: no moments. No lower state came from starting with parallel spins.", "Band gap (MS2): none, so it is a metal. The density of states at the Fermi level, averaged over about 0.1 eV, is 0.66 per eV per atom."]}, "run_times": {"this_calculation": ["VASP, MS2 single point, 3 runs (4 atoms, light settings): from 71 s (7×7×7 k-mesh) to 2.5 min (7×7×7 k-mesh, spin-polarised) on 4 vCPUs, summing to 5.1 min.", "The learned potential PET-OMat, finite-difference Hessian to precondition DFT's relaxation, 2 runs (4 atoms): 7 to 9 s each on 4 vCPUs (Intel Xeon).", "VASP, MS2 relaxation (4 atoms, 7×7×7 k-mesh, 3 steps): 4.5 min on 4 vCPUs (AMD EPYC).", "VASP, MS2 relaxation (4 atoms, 12×12×12 k-mesh, 3 steps): 4.8 min on 16 vCPUs (AMD EPYC).", "VASP, MS2 single point with band energies (4 atoms, 9×9×9 k-mesh, bands at 72 k-points): 5.2 min on 4 vCPUs (Intel Xeon).", "Together these used 2.3 vCPU-hours."]}}